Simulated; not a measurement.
{"property": "hyperfine couplings of a paramagnetic defect, as ESR and ENDOR would see them", "host": "wurtzite AlN", "formula": "AlN", "defect": "Mg on a site of Al next to a vacancy of Al", "symbol": "Mg_Al–v_Al", "charge": 0, "spin_S": "1", "method": "Every coupling is calculated by DFT, and not measured, in the plane-wave PAW program VASP 6.6.1 (a patched build), with the tensors as in Szász, Hornos, Marsman and Gali (Phys. Rev. B 88, 075202). Each is under its method's name: the screened hybrid HSE06; DD-PBE0, an unscreened hybrid with a share of 1/ε∞ = 0.236 of exact exchange (with ε∞ from r²SCAN in our DFT code); the meta-GGA r²SCAN; or the GGA PBEsol. With less exact exchange a trapped carrier tends to spread further. The cell has 160 sites, on r²SCAN's lattice from our DFT code, with the Γ point alone, a cutoff of 405 eV and the PAW files Al_GW, Mg_pv and N. The starting structure and the spin came from an earlier search over sites, shapes and spins, in r²SCAN and HSE06 in our DFT code. HSE06 relaxed it at that spin, aiming at forces under 0.05 eV/Å. Each method was then made self-consistent at that one structure and spin, from HSE06's orbitals. To show the one k-point's error, which is probably smaller in the hybrids, PBEsol was also run on a 2×2×2 Monkhorst–Pack mesh. The contact term includes VASP's perturbative term for the core's polarisation at N, which VASP finds with a GGA's potential in every method. It leaves out the frozen core's polarisation at Al and Mg. No zero-field splitting is given, since this method can't give one for spins on heavier atoms or on separate anions. The calculation is scalar-relativistic, with no spin–orbit coupling, and so has no g shift and no orbital term. It has no vibrations either. Nuclear spins, moments and abundances are from EasySpin's table, after Stone (IAEA INDC(NDS)-0658 and 0650).", "lab_check": "For nuclei other than transition-metal guests' own, the method passed its check against 73 measured couplings of 45 centres: HSE06's median error in a coupling's size was 7%, with 65 within 30%. DD-PBE0's was 7%, r²SCAN's 10% and PBEsol's 19%. HSE06's median error in 16 measured quadrupole couplings' sizes was 8%, and 58 of 71 centres had the point group of their source's model. Signs weren't checked, and many of the measured values were read from abstracts or from others' tables. Another 8 measured centres have no finished calculation.", "known_error": "In tests in HSE06 on a few centres, the largest coupling of the atom with the most spin changed by up to 7% in a cell twice as large (5 centres, in SiC, AlN, Si₃N₄ and HfO₂), by up to 3% with a higher cutoff and finer grids (9 centres), and by under 1% when relaxed further (10). In the first two of those tests, weaker couplings changed by up to 11% and 6%. All of those were at the Γ point. For five more centres in smaller cells of InGaZnO₄, In₂O₃ and ZnO, three of them at a mean-value point, the higher cutoff and finer grids changed none by over 4%. In narrower gaps the spin reaches further, and the errors are larger: for Se⁺ in Si, in PBEsol, 512 sites on a mesh changed the nearest Si's coupling by about 20%, and a weaker one by over a factor of two. Each PAW file was tested on a few small radicals or free ions, against all-electron X2C in PySCF in the same functional, with the coupling's operator by our own code. Each isotope below has VASP's error in a for the worst test with s-like spin, and for the worst with pure p or d spin, whose a comes from polarisation alone, where there was such a test. Those errors are percentages of the all-electron HSE06 value, and a positive one lies on the side away from zero. With p or d spin, much of r²SCAN's and PBEsol's difference from HSE06 in a is this error in the core's treatment, so b and the atoms' spins compare the functionals more fairly. The field gradients weren't tested in that way. Quadrupole couplings of B, Zn, Ga, Ge and In may be somewhat off. Searching 61 defects again, with three times the random moves, found a lower state at 7 of their 183 stable charges (4%).", "definitions": "Couplings are for H = S·A·I, with the state's whole spin S, and include the sign of the isotope's magnetic moment. The isotropic part a is the contact term. The axial part b is half of the dipolar principal value of largest size, so an axial tensor has a + 2b along its axis and a − b across it. At g = 2, 28.0 MHz splits a line by 1 mT. Vzz is the electric field gradient's principal value of largest size, and η is |Vxx − Vyy|/|Vzz|. In the methods other than HSE06, b and Vzz are from the principal values whose axes lie nearest to HSE06's. An atom's spin is the net spin, in electrons, of all the space that is nearer to it than to any other atom, so a vacancy's is shared among its neighbours. The parts by angular momentum are those within its PAW sphere, which misses much of a diffuse orbital and can take in some of a neighbour's. Places are in Å from the defect's middle. They and the axes are in the Cartesian frame of the primitive cell below. A small v is a vacancy.", "notes": ["Another state, with Sz = 0, was relaxed too, and in HSE06 lies 0.00 eV above this one, which is too close to tell which is the ground state. That one has opposed spins, and so is a mixture of spin states, whose own energies usually lie further apart.", "In HSE06 the opposed spins add to -0.91, with up to -0.81 on one atom. If that is a further unpaired electron, and not just polarisation, one determinant isn't a pure spin state, and these couplings lack the projection on to one, which can change them by a third or more.", "The quadrupole coupling of Al may be somewhat too small, through its PAW file."], "structure_in_HSE06": {"in_words": "One Mg lies on a 4-fold site of Al, with 4 N at 2.01 to 2.06 Å. A 4-fold site of Al is empty, 3.06 Å from the Mg.", "atoms_as_element_x_y_z_spin": ["Mg 0.79 0.46 1.22 0.00", "N 2.44 -0.54 0.64 0.00", "N 0.76 2.38 0.64 0.00", "N -0.92 -0.53 0.84 -0.81", "N 0.75 0.43 3.29 -0.03", "N -2.56 0.56 -1.89 0.85", "N -0.80 -2.51 -1.89 0.85", "N 0.99 0.58 -1.88 0.86"]}, "spin_on_all_atoms_by_element": {"HSE06": {"Al": 0.02, "Mg": 0.0, "N": 1.98}, "DD-PBE0": {"Al": 0.02, "Mg": 0.0, "N": 1.98}, "r²SCAN": {"Al": 0.01, "Mg": 0.0, "N": 1.99}, "PBEsol": {"Al": 0.04, "Mg": 0.0, "N": 1.96}, "PBEsol on the mesh": {"Al": 0.05, "Mg": 0.0, "N": 1.95}}, "isotopes": {"²⁵Mg": {"I": "5/2", "γ/2π_MHz/T": -2.608, "Q_barn": 0.199, "natural_abundance_percent": 10.0, "tests_on_radicals": {"with s-like spin": {"all_electron_a_in_HSE06_MHz": -177, "VASP's_error_percent": {"HSE06": 0, "r²SCAN": -6, "PBEsol": 0}}, "VASP's_error_in_b_in_HSE06_percent": 1}}, "¹⁴N": {"I": "1", "γ/2π_MHz/T": 3.078, "Q_barn": 0.02044, "natural_abundance_percent": 99.632, "tests_on_radicals": {"with s-like spin": {"all_electron_a_in_HSE06_MHz": 127, "VASP's_error_percent": {"HSE06": 2, "r²SCAN": 13, "PBEsol": 5}}, "with pure p spin": {"all_electron_a_in_HSE06_MHz": 26.2, "VASP's_error_percent": {"HSE06": 6, "r²SCAN": 67, "PBEsol": 22}}, "VASP's_error_in_b_in_HSE06_percent": 3}}, "²⁷Al": {"I": "5/2", "γ/2π_MHz/T": 11.103, "Q_barn": 0.1466, "natural_abundance_percent": 100.0, "tests_on_radicals": {"with s-like spin": {"all_electron_a_in_HSE06_MHz": 640, "VASP's_error_percent": {"HSE06": -1, "r²SCAN": -5, "PBEsol": 0}}, "with pure p spin": {"all_electron_a_in_HSE06_MHz": -118, "VASP's_error_percent": {"HSE06": 4, "r²SCAN": 11, "PBEsol": -4}}, "VASP's_error_in_b_in_HSE06_percent": 0}}}, "about_the_shells": "No symmetry was imposed on the runs. The approximate point group has those of the crystal's operations that keep the nearby atoms within 0.07 Å (0.2 Å in a flexible network, if its bonds match), and the main spins and their couplings within 15%, in HSE06 or on a mesh if one was run. Spins and tensors are averaged over it, since the supercell and its k-point often have less symmetry than the defect. Where they split like nuclei by more than that, the group found is too low. A shell is the nuclei of one element that lie about as far from the defect's middle and whose principal values match within about 5% of the largest, by symmetry or by chance. Its values are their mean, and its place, neighbours and axis are those of one of them. Only the defect's own atoms, those with the most spin and the most strongly coupled are given, and none that lies nearly as close to the defect's image in the next cell. The values are for one frozen structure, whose spin can be gathered on fewer atoms than ESR finds. A real centre that hops or tunnels between like distortions shows their average, and one on another of the host's sites may differ.", "approximate_point_group": "Cs", "shells": [{"nucleus": "²⁵Mg", "count": 1, "role": "the defect's own", "place_Å": "0.79 0.46 1.22", "from_the_nearest_atom_with_the_most_spin_Å": 3.11, "neighbours": "4 N at 2.01 to 2.06 Å", "spin_on_each_atom": {"HSE06": -0.002, "DD-PBE0": -0.002, "r²SCAN": -0.001, "PBEsol": -0.002, "PBEsol on the mesh": -0.002}, "spin_in_its_sphere_in_HSE06": {"s": 0.001, "p": 0.001, "d": -0.002}, "isotropic_a_MHz": {"HSE06": -1.78, "DD-PBE0": -1.77, "r²SCAN": -1.83, "PBEsol": -1.45, "PBEsol on the mesh": -1.56}, "axial_b_MHz": {"HSE06": 0.24, "DD-PBE0": 0.24, "r²SCAN": 0.22, "PBEsol": 0.18, "PBEsol on the mesh": 0.17}, "principal_values_in_HSE06_MHz": [-2.17, -1.88, -1.29], "axis_of_b_in_HSE06": "0.86 0.50 -0.09", "quadrupole_coupling_eQVzz/h_MHz": {"HSE06": 5.68, "DD-PBE0": 5.64, "r²SCAN": 5.85, "PBEsol": 6.25, "PBEsol on the mesh": 6.12}, "η_in_HSE06": 0.38}, {"nucleus": "¹⁴N", "count": 1, "role": "the one with the most spin in HSE06", "place_Å": "0.99 0.58 -1.88", "neighbours": "3 Al at 1.89 to 1.90 Å", "spin_on_each_atom": {"HSE06": 0.856, "DD-PBE0": 0.854, "r²SCAN": 0.832, "PBEsol": 0.737, "PBEsol on the mesh": 0.746}, "spin_in_its_sphere_in_HSE06": {"s": 0.02, "p": 0.527}, "isotropic_a_MHz": {"HSE06": 13.0, "DD-PBE0": 12.7, "r²SCAN": 24.7, "PBEsol": 9.9, "PBEsol on the mesh": 10.1}, "core's_part_of_a_in_HSE06_MHz": -18.8, "axial_b_MHz": {"HSE06": 19.0, "DD-PBE0": 18.9, "r²SCAN": 18.7, "PBEsol": 16.2, "PBEsol on the mesh": 16.4}, "principal_values_in_HSE06_MHz": [50.9, -6.11, -5.87], "axis_of_b_in_HSE06": "0.82 0.47 -0.32", "quadrupole_coupling_eQVzz/h_MHz": {"HSE06": 5.75, "DD-PBE0": 5.75, "r²SCAN": 5.6, "PBEsol": 4.88, "PBEsol on the mesh": 5.0}, "η_in_HSE06": 0.01}, {"nucleus": "¹⁴N", "count": 2, "place_Å": "-0.80 -2.51 -1.89", "from_the_nearest_atom_with_the_most_spin_Å": 3.56, "neighbours": "3 Al at 1.88 to 1.90 Å", "spin_on_each_atom": {"HSE06": 0.848, "DD-PBE0": 0.846, "r²SCAN": 0.82, "PBEsol": 0.708, "PBEsol on the mesh": 0.719}, "spin_in_its_sphere_in_HSE06": {"s": 0.02, "p": 0.523}, "isotropic_a_MHz": {"HSE06": 12.9, "DD-PBE0": 12.6, "r²SCAN": 24.4, "PBEsol": 9.6, "PBEsol on the mesh": 9.76}, "core's_part_of_a_in_HSE06_MHz": -18.7, "axial_b_MHz": {"HSE06": 18.9, "DD-PBE0": 18.8, "r²SCAN": 18.6, "PBEsol": 15.7, "PBEsol on the mesh": 15.9}, "principal_values_in_HSE06_MHz": [50.6, -6.1, -5.82], "axis_of_b_in_HSE06": "0.00 0.95 0.33", "quadrupole_coupling_eQVzz/h_MHz": {"HSE06": 5.82, "DD-PBE0": 5.82, "r²SCAN": 5.66, "PBEsol": 4.93, "PBEsol on the mesh": 5.01}, "η_in_HSE06": 0.02}, {"nucleus": "¹⁴N", "count": 1, "place_Å": "-0.92 -0.53 0.84", "from_the_nearest_atom_with_the_most_spin_Å": 3.5, "neighbours": "2 Al at 1.85 Å and 1 Mg at 2.02 Å", "spin_on_each_atom": {"HSE06": -0.806, "DD-PBE0": -0.803, "r²SCAN": -0.768, "PBEsol": -0.574, "PBEsol on the mesh": -0.587}, "spin_in_its_sphere_in_HSE06": {"s": -0.017, "p": -0.491}, "isotropic_a_MHz": {"HSE06": -9.37, "DD-PBE0": -9.13, "r²SCAN": -19.9, "PBEsol": -5.77, "PBEsol on the mesh": -5.78}, "core's_part_of_a_in_HSE06_MHz": 17.4, "axial_b_MHz": {"HSE06": -17.8, "DD-PBE0": -17.8, "r²SCAN": -17.4, "PBEsol": -13.1, "PBEsol on the mesh": -13.4}, "principal_values_in_HSE06_MHz": [-45.1, 8.5, 8.45], "axis_of_b_in_HSE06": "0.10 0.06 0.99", "quadrupole_coupling_eQVzz/h_MHz": {"HSE06": 6.65, "DD-PBE0": 6.66, "r²SCAN": 6.66, "PBEsol": 6.54, "PBEsol on the mesh": 6.48}, "η_in_HSE06": 0.18}, {"nucleus": "²⁷Al", "count": 2, "place_Å": "-0.81 -2.32 1.28", "from_the_nearest_atom_with_the_most_spin_Å": 4.65, "neighbours": "4 N at 1.85 to 1.90 Å", "spin_on_each_atom": {"HSE06": -0.003, "DD-PBE0": -0.003, "r²SCAN": -0.001, "PBEsol": -0.003, "PBEsol on the mesh": -0.003}, "spin_in_its_sphere_in_HSE06": {"s": 0.003, "p": 0.005, "d": -0.005}, "isotropic_a_MHz": {"HSE06": 14.8, "DD-PBE0": 14.7, "r²SCAN": 15.2, "PBEsol": 10.7, "PBEsol on the mesh": 11.0}, "axial_b_MHz": {"HSE06": -0.78, "DD-PBE0": -0.78, "r²SCAN": -0.59, "PBEsol": -0.46, "PBEsol on the mesh": -0.47}, "principal_values_in_HSE06_MHz": [16.2, 15.0, 13.3], "quadrupole_coupling_eQVzz/h_MHz": {"HSE06": 3.23, "DD-PBE0": 3.24, "r²SCAN": 3.29, "PBEsol": 3.63, "PBEsol on the mesh": 3.58}, "η_in_HSE06": 0.79}, {"nucleus": "²⁷Al", "count": 2, "place_Å": "-3.95 -0.49 -1.19", "from_the_nearest_atom_with_the_most_spin_Å": 5.11, "neighbours": "4 N at 1.87 to 1.88 Å", "spin_on_each_atom": {"HSE06": 0.001, "DD-PBE0": 0.001, "r²SCAN": -0.001, "PBEsol": 0.002, "PBEsol on the mesh": 0.002}, "spin_in_its_sphere_in_HSE06": {"s": -0.003, "p": -0.005, "d": 0.005}, "isotropic_a_MHz": {"HSE06": -14.5, "DD-PBE0": -14.4, "r²SCAN": -14.9, "PBEsol": -12.2, "PBEsol on the mesh": -11.8}, "axial_b_MHz": {"HSE06": 0.68, "DD-PBE0": 0.68, "r²SCAN": 0.55, "PBEsol": 0.56, "PBEsol on the mesh": 0.55}, "principal_values_in_HSE06_MHz": [-15.6, -14.8, -13.1], "axis_of_b_in_HSE06": "0.60 0.63 -0.49", "quadrupole_coupling_eQVzz/h_MHz": {"HSE06": 2.96, "DD-PBE0": 2.96, "r²SCAN": 2.7, "PBEsol": 2.63, "PBEsol on the mesh": 2.62}, "η_in_HSE06": 0.76}, {"nucleus": "²⁷Al", "count": 2, "place_Å": "-2.34 2.30 -1.19", "from_the_nearest_atom_with_the_most_spin_Å": 3.81, "neighbours": "4 N at 1.87 to 1.88 Å", "spin_on_each_atom": {"HSE06": 0.001, "DD-PBE0": 0.001, "r²SCAN": -0.001, "PBEsol": 0.002, "PBEsol on the mesh": 0.002}, "spin_in_its_sphere_in_HSE06": {"s": -0.003, "p": -0.005, "d": 0.005}, "isotropic_a_MHz": {"HSE06": -14.2, "DD-PBE0": -14.1, "r²SCAN": -14.6, "PBEsol": -11.8, "PBEsol on the mesh": -11.7}, "axial_b_MHz": {"HSE06": 0.67, "DD-PBE0": 0.67, "r²SCAN": 0.54, "PBEsol": 0.55, "PBEsol on the mesh": 0.55}, "principal_values_in_HSE06_MHz": [-15.2, -14.4, -12.8], "axis_of_b_in_HSE06": "0.26 0.83 0.49", "quadrupole_coupling_eQVzz/h_MHz": {"HSE06": 3.3, "DD-PBE0": 3.3, "r²SCAN": 3.05, "PBEsol": 2.95, "PBEsol on the mesh": 2.93}, "η_in_HSE06": 0.68}, {"nucleus": "²⁷Al", "count": 2, "place_Å": "2.39 -0.50 -1.19", "from_the_nearest_atom_with_the_most_spin_Å": 1.89, "neighbours": "4 N at 1.83 to 1.89 Å", "spin_on_each_atom": {"HSE06": 0.0, "DD-PBE0": 0.001, "r²SCAN": -0.002, "PBEsol": 0.002, "PBEsol on the mesh": 0.002}, "spin_in_its_sphere_in_HSE06": {"s": -0.003, "p": -0.005, "d": 0.004}, "isotropic_a_MHz": {"HSE06": -13.8, "DD-PBE0": -13.7, "r²SCAN": -14.2, "PBEsol": -11.8, "PBEsol on the mesh": -11.5}, "axial_b_MHz": {"HSE06": 0.64, "DD-PBE0": 0.64, "r²SCAN": 0.51, "PBEsol": 0.54, "PBEsol on the mesh": 0.52}, "principal_values_in_HSE06_MHz": [-14.8, -14.1, -12.5], "axis_of_b_in_HSE06": "0.63 -0.63 0.45", "quadrupole_coupling_eQVzz/h_MHz": {"HSE06": 4.75, "DD-PBE0": 4.75, "r²SCAN": 4.45, "PBEsol": 4.41, "PBEsol on the mesh": 4.39}, "η_in_HSE06": 0.8}], "agreement_between_methods": {"about": "Each is against HSE06. The overlap is 1 − Σ|s − s′|/Σ(|s| + |s′|) over all atoms, and is 1 where their spins are the same. The counts and the mean are over the shells above that have a principal value of 5 MHz or more in HSE06, and the mean is of the changes' sizes, in the principal value whose axis lies nearest to that of HSE06's largest. DD-PBE0 has nearly HSE06's share of exact exchange in this host, so their agreement is little test.", "DD-PBE0": {"overlap_of_the_atoms'_spins": 1.0, "shells_with_the_same_sign_of_a": "7 of 7", "same_strongest_shell": true, "mean_change_in_the_largest_principal_value_percent": 1}, "r²SCAN": {"overlap_of_the_atoms'_spins": 0.97, "shells_with_the_same_sign_of_a": "7 of 7", "same_strongest_shell": true, "mean_change_in_the_largest_principal_value_percent": 10}, "PBEsol": {"overlap_of_the_atoms'_spins": 0.88, "shells_with_the_same_sign_of_a": "7 of 7", "same_strongest_shell": true, "mean_change_in_the_largest_principal_value_percent": 20}}, "host_crystal": {"space_group": "P6_3mc", "primitive_cell_Å": ["3.1071 0.0000 0.0000", "-1.5536 2.6908 0.0000", "0.0000 0.0000 4.9789"], "supercell_matrix": [[-4, 0, 0], [1, -2, 2], [2, 5, 0]], "nearest_image_Å": 12.4}, "run_times": ["a rough start in PBEsol or PBEsol+U, an HSE06 relaxation, and the couplings in HSE06 and then in the three other methods, and in PBEsol on a mesh, in VASP (159 atoms): 3,517 s on 16 vCPUs (AMD EPYC).", "a rough start in PBEsol or PBEsol+U and an HSE06 relaxation of the other state, in VASP (159 atoms): 1,320 s on 16 vCPUs (AMD EPYC)."]}